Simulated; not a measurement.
{"formula": "Sc", "space_group": "P6_3/mmc", "property": "sound speeds, the Debye temperature, and rough estimates of the thermal conductivity", "method": {"name": "Christoffel's equation for sound, starting from the crystal as relaxed in r²SCAN+rVV10", "program": "dft", "run_in": "r²SCAN+rVV10", "by_quantity": ["Debye temperature, longitudinal speed of sound, transverse speed of sound: r²SCAN+rVV10, from the elastic constants"], "in_general": "The elastic constants, from strained cells in the ground state's own method, give the speeds and the Debye temperature. Cahill's model gives the conductivity of a glass, and Slack's formula a rough one for the crystal, with no scattering calculated and the anharmonicity guessed from Poisson's ratio. In our test on 51 measured crystals, with r²SCAN's elastic constants, Slack's was typically off by a factor of 2.6, either way. The ground state's own program gives the stresses. Our own scripts fit the elastic constants to them, and apply the published formulas."}, "structure": {"cell": {"a": 3.278, "c": 5.316}, "sites": [["Sc", "2c", "1/3", "2/3", 0.25]], "relaxed_in": "r²SCAN+rVV10", "starting_structure": "a measured one from the Crystallography Open Database"}, "values": {"longitudinal_sound_speed_of_a_polycrystal_in_km/s": 5.99, "shear_sound_speed_of_a_polycrystal_in_km/s": 3.54, "Debye_mean_of_the_sound_speeds_in_km/s": 3.9, "highest_sound_speed_in_any_direction_in_km/s": 6.46, "lowest_sound_speed_in_any_direction_in_km/s": 3.32, "acoustic_impedance_of_a_polycrystal_in_MRayl": 18.1, "Debye_temperature_from_the_elastic_constants_in_K": 399, "least_lattice_thermal_conductivity_at_300_K_by_Cahill's_model_in_W/(m_K)": 0.77, "lattice_thermal_conductivity_at_300_K_by_Slack's_formula_in_W/(m_K)": null}, "notes_on_the_results": {"notes": ["Sound, from the elastic constants by the DFT code's r²SCAN+rVV10: in a polycrystal 5.99 km/s lengthwise and 3.54 in shear, from a bulk modulus of 58.1 GPa, a shear modulus of 37.7 GPa and a density of 3.02 g/cm³. Its acoustic impedance is 18.1 MRayl.", "The three waves' speeds in km/s are 6.06, 3.45 and 3.32 along a; 6.46, 3.45 and 3.45 along c. Over all directions they range from 3.32 to 6.46.", "Debye temperature: 399 K, from a mean speed of 3.90 km/s, which is over the single crystal's directions and weights the slowest waves most.", "Cahill's model gives 0.77 W/(m K) at 300 K for the conductivity that its lattice would have as a glass, which is roughly the least that it could have.", "In r²SCAN+rVV10 it is a metal, whose electrons carry and scatter heat, so Slack's estimate is left out."]}, "run_times": {"this_calculation": ["r²SCAN+rVV10 relaxation in a fixed cell for the elastic constants, 5 runs (2 atoms, 10,000 k-points, spin-polarised): from 10 s (1 step) to 2.0 min (5 steps) on 16 vCPUs (AMD EPYC), summing to 4.2 min."]}}